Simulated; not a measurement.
{"formula": "BaAlOsO6", "space_group": "P312", "property": "magnetic ground state among collinear orders", "method": {"name": "r²SCAN", "program": "dft", "known_error": "On insulators without a U in our tests, it told rightly whether a magnet has a net moment or is an antiferromagnet in 124 of 135, missed measured ordered moments by 0.4 μB on average, and gave an order to 9 of 22 that really have none. Its competing phases and elements may have used any of our builds. Put on one zero, their energies agreed within 0.13 meV per atom in nine of ten, but about one magnetic run in fifty ended in another state."}, "notes": ["The moments are spins alone, and a site's is that within a sphere whose radius is about 0.4 of its atom's shortest bond. That holds only a third to three quarters of a 4d or 5d ion's spin.", "The values with spin–orbit coupling rest on a further run, with no atom moved and the spins started along c. All the others leave it out.", "With spin–orbit coupling a gap in r²SCAN is usually too narrow, so it needn't be nearer the real one than the gap without.", "The magnetic orders were compared without spin–orbit coupling, which is strong on Os, and can change which is lowest.", "The nearest spins form triangles, whose three spins can't all be opposed. So a non-collinear order, which this search leaves out, may be lower."], "caution": "Some of these results are doubtful; see the notes after them.", "values": {"magnetic_order": "antiferromagnetic", "kind_of_order_is_decided_in_this_method": true, "net_moment_μB_per_formula_unit": 0.0, "site_moments_μB": {"Os": [0.42, -0.42], "O": [0.04, -0.04]}, "with_spin_orbit": {"sizes_of_spin_moments_μB": {"Os": 0.4}}, "without_it_on_the_same_k_points": {"sizes_of_spin_moments_μB": {"Os": 0.42}}, "list_of_orders": [{"order": "the ground state's order (spins opposed in 2/3 of the Os–Os pairs at 5.09 Å and all at 5.67 Å)", "energy_meV_per_magnetic_atom": -7.3}, {"order": "spins opposed in 2/3 of the Os–Os pairs at 5.09 Å and none at 5.67 Å", "energy_meV_per_magnetic_atom": -4.6}, {"order": "spins opposed in none of the Os–Os pairs at 5.09 Å and all at 5.67 Å", "energy_meV_per_magnetic_atom": -2.9}, {"order": "parallel spins", "energy_meV_per_magnetic_atom": 0}]}, "structure": {"cell": {"a": 5.092, "c": 5.672}, "sites": [["Ba", "1a", 0, 0, 0], ["Al", "1d", "1/3", "2/3", 0.5], ["Os", "1f", "2/3", "1/3", 0.5], ["O", "6l", 0.4049, 0.0021, 0.69]], "relaxed_in": "r²SCAN", "starting_structure": "a calculated one from the Alexandria database"}, "ground_state": {"method": "r²SCAN", "program": "dft", "energy_above_hull_meV_per_atom": 21}, "notes_on_the_results": {"notes": ["By their coarse meshes of k-points, the list's energies can be several meV off.", "Spins are opposed in 2/3 of the Os–Os pairs at 5.09 Å and in all at 5.67 Å. The spins form alternating (101) layers, 3.5 Å apart.", "This is the lowest state found from five collinear starts. The list's distances and energies, per Os, are from rougher runs with fewer k-points, on the structure relaxed from parallel spins. With the full k-points, and relaxed only where that promised a gain, this state lies 7.3 meV per Os below parallel spins. Relaxing this order promised next to no gain, so its structure is the one to which the parallel start relaxed. The list leaves out the state without moments, which lies at +188.", "Without a U, the gap in r²SCAN of a compound with moments on an open d shell can be several times too narrow."]}}